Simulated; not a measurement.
{"formula": "SrAg2F8", "space_group": "I422", "property": "Seebeck coefficient against doping and temperature", "of": {"carriers": "holes"}, "method": {"name": "Boltzmann equation at a constant relaxation time, on r²SCAN's bands with spin–orbit coupling", "program": "The DFT code and BoltzTraP2 26.3.1", "known_error": "In our only tests with gaps over 1 eV in r²SCAN, on three oxides and TiCoSb, whose gaps reach 2.2 eV, it fell short of all 14 measured coefficients, typically by a third."}, "notes": ["BoltzTraP2 interpolated the bands from 70 k-points that symmetry leaves distinct, and misses further points near the edges by about 1 meV.", "Each mass is that of one parabolic band with as many holes and the same conductivity or Seebeck coefficient.", "The values without an axis are for grains of all orientations side by side.", "While one sign of carrier conducts, the coefficient depends on how the relaxation time changes with energy, and not on its length. The second set of values has scattering in proportion to the density of states, which in doped crystals missed measurements by more, nearly always falling short, and sometimes had the wrong sign.", "Doping only moves the Fermi level in the static crystal's bands, which is crude at 10²¹ per cm³. Phonon drag and polarons are left out, and whether the crystal can be so doped or so heated isn't calculated.", "The remaining notes are on the crystal's structure and ground state.", "In our tests on oxides and fluorides of Cu or Ag that is beyond divalent, the gap in r²SCAN was typically 45 to 65% narrower than HSE06's, which may itself be too wide."], "caution": "Some of these results are doubtful; see the notes after them.", "values": {"net_doping_per_cm3": [1e+18, 1e+19, 1e+20, 1e+21], "seebeck_coefficient_microvolt_per_K": {"300 K": [687, 489, 297, 147], "600 K": [812, 614, 417, 230], "900 K": [854, 656, 458, 262]}, "seebeck_coefficient_with_scattering_by_density_of_states_microvolt_per_K": {"300 K": [599, 401, 209, 52], "600 K": [722, 524, 328, 151], "900 K": [792, 594, 397, 208]}, "seebeck_coefficient_by_axis_microvolt_per_K": {"a": {"300 K": [691, 493, 301, 150], "600 K": [815, 617, 420, 232], "900 K": [856, 658, 460, 264]}, "c": {"300 K": [647, 449, 255, 106], "600 K": [768, 570, 373, 191], "900 K": [821, 623, 425, 232]}}, "conductivity_over_relaxation_time_1e18_per_ohm_m_s": {"300 K": [0.0067, 0.067, 0.65, 5.4], "600 K": [0.0047, 0.047, 0.47, 4.4], "900 K": [0.0038, 0.038, 0.37, 3.6]}, "conductivity_over_relaxation_time_by_axis_1e18_per_ohm_m_s": {"a": {"300 K": [0.0091, 0.091, 0.89, 7.5], "600 K": [0.0066, 0.066, 0.66, 6.2], "900 K": [0.0053, 0.053, 0.53, 5.1]}, "c": {"300 K": [0.002, 0.02, 0.19, 1.1], "600 K": [0.00098, 0.0098, 0.096, 0.8], "900 K": [0.00065, 0.0064, 0.064, 0.58]}}, "undoped_seebeck_coefficient_microvolt_per_K": {"900 K": 451}, "undoped_seebeck_coefficient_with_scattering_by_density_of_states_microvolt_per_K": {"900 K": 565}, "undoped_seebeck_coefficient_by_axis_microvolt_per_K": {"a": {"900 K": 812}, "c": {"900 K": -804}}, "undoped_conductivity_over_relaxation_time_1e18_per_ohm_m_s": {"900 K": 5.2e-05}, "undoped_conductivity_over_relaxation_time_by_axis_1e18_per_ohm_m_s": {"a": {"900 K": 6.1e-05}, "c": {"900 K": 3.5e-05}}, "undoped_carriers_of_each_sign_per_cm3": {"900 K": 9300000000000000.0}, "fermi_level_below_the_valence_band_top_eV": {"300 K": [-0.14, -0.08, -0.02, 0.06], "600 K": [-0.35, -0.24, -0.12, 0.01], "900 K": [-0.59, -0.42, -0.24, -0.05]}, "conductivity_mass_in_electron_masses": {"300 K": [4.2, 4.2, 4.3, 5.2], "600 K": [5.9, 5.9, 6.0, 6.5], "900 K": [7.5, 7.5, 7.5, 7.9]}, "seebeck_mass_in_electron_masses": {"300 K": [4.5, 4.5, 4.6, 5.9], "600 K": [5.9, 5.9, 5.9, 6.2], "900 K": [5.4, 5.5, 5.5, 5.4]}, "highest_power_factor_over_relaxation_time_1e10_W_per_m_K2_s": {"300 K": 12, "600 K": 23, "900 K": 25}, "doping_at_that_power_factor_per_cm3": {"300 K": 1e+21, "600 K": 1e+21, "900 K": 1e+21}, "seebeck_coefficient_at_that_power_factor_microvolt_per_K": {"300 K": 147, "600 K": 230, "900 K": 262}, "gap_of_these_bands_eV": 1.96}, "structure": {"cell": {"a": 5.582, "c": 11.26}, "sites": [["Ag", "4d", 0, 0.5, 0.25], ["Sr", "2a", 0, 0, 0], ["F", "16k", 0.1703, 0.3194, 0.8684]], "relaxed_in": "r²SCAN", "starting_structure": "a calculated one, made by putting other elements into a structure from the Materials Project or the Crystallography Open Database and relaxing it with the learned potential PET-OMat"}, "ground_state": {"method": "r²SCAN", "program": "dft", "energy_above_hull_meV_per_atom": 0, "magnetic_order": "none"}, "notes_on_the_results": {"notes": ["The bands have a gap of 1.96 eV, against a gap of 1.98 eV without spin–orbit coupling.", "Within 0.3 eV of their top, the valence bands have maxima at the zone-boundary point k = (0, 0, 1) (one valley), at the zone-boundary point k = (0.5, 0.5, 0) (2 valleys, 0.11 eV lower), at Γ (one valley, 0.13 eV lower), at the zone-boundary point k = (0.5, 0.5, 0.5) (2 valleys, in one spin–orbit branch, 0.17 eV lower) and further off at other points. Here k is in the reciprocal axes of the conventional cell. Valleys with a barrier of under 15 meV between them count as one. Where the coupling parts the spins, a valley that is named for a point may lie beside it.", "The undoped values hang on the gap, and the coefficient above all on the assumption that electrons and holes have the same relaxation time. At 900 K they hold only for a perfect crystal, since a real one's defects can outnumber so few carriers. At 900 K the coefficient can be tens of μV/K off, since the sums count no state over 18 kT from the Fermi level. At 300 and 600 K the gap is too wide for the sums to give them.", "The highest power factor is sought among the dopings of 10¹⁷ to 10²¹ per cm³ that give the coefficient the carriers' own sign, and leave the Fermi level within 0.5 eV of the gap. At 300, 600 and 900 K it is still rising at one of those limits."]}, "run_times": {"this_property": ["r²SCAN+SOC single point with band energies, 2 runs (11 atoms, 75 k-points): 9 s (bands at 30 k-points) and 23 s (bands at 80 k-points) on 16 vCPUs (AMD EPYC).", "BoltzTraP2, band interpolation and Boltzmann transport (11 atoms, 24 bands, 70 irreducible k-points): 9 s on 4 vCPUs (Intel Xeon).", "BoltzTraP2, band interpolation and search for valleys (11 atoms, 24 bands, 70 irreducible k-points): 3 s on 4 vCPUs (Intel Xeon).", "Together these used 9.3 vCPU-minutes."]}}